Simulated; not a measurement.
{"series": "On SrF₂(111), one Sr atom takes one NH₂ after another", "what_changes": "their number", "about": "These values are gathered from the members' own records, and the series may have further members that aren't given here. A pair of members is compared in the methods that have both. The methods disagree on it if two put it in opposite orders, each by more than any stated margin, and it's otherwise too close to tell if one is within that margin. Signs are counted likewise. A percentage is null where the mean size is within the margin. Agreement between methods doesn't show that they're right.", "quantities": [{"quantity": "the energy to take up the last ligand from its acid, in eV", "methods_and_checks": ["A model of a step in thermal atomic layer etching. Materials and reagents are varied systematically, so this pair needn't be a known or workable etch. Each value is the energy of its equation's right side less the left, so a large positive one is a very unfavourable step. What isn't in square brackets is a gas. Each gas is the one written molecule, though some would condense or form dimers, as those of Al and Ga do strongly. Plane-wave PAW DFT, with no zero-point terms. Learned potentials proposed the structures, r²SCAN+rVV10 converged them, and any other method is a single point on those. RPBE has no dispersion term, so can put a state that dispersion binds, as it does a large adsorbed molecule, far too high. This sort missed our check against the temperatures at which chlorosilanes and TiCl₄ begin to etch fluoride powders, which tests only an order. Over 17 cases, the energy of an atom's whole removal from one flat face in r²SCAN+rVV10 put 28 of 38 like pairs (74%) in the measured order, where the mark was 75% and chance gives 50%. Those cases rest on seven slabs, and no other ligand or sort of surface was tested. With two or more ligands on the atom, one search alone can miss a far lower form. "], "members": [{"member": "1", "note": "[surface] + NH₃ → [Sr with 1 NH₂] + HF.", "r²SCAN+rVV10": 2.04, "HSE06-D3(BJ)": 1.93, "rev-vdW-DF2": 1.98, "RPBE": 2.05, "ωB97M-V": 1.99}, {"member": "2", "note": "[Sr with 1 NH₂] + NH₃ → [Sr with 2 NH₂] + HF.", "r²SCAN+rVV10": 2.02, "HSE06-D3(BJ)": 1.91, "rev-vdW-DF2": 1.96, "RPBE": 2.04, "ωB97M-V": 1.97}], "agreement": {"margin": 0.03, "all methods but RPBE": {"on_each_member's_sign": {"agree": 2, "disagree": 0}, "on_each_pair's_order": {"agree": 0, "disagree": 0, "too_close_to_tell": 1}}, "all methods": {"on_each_member's_sign": {"agree": 2, "disagree": 0}, "on_each_pair's_order": {"agree": 0, "disagree": 0, "too_close_to_tell": 1}}, "HSE06-D3(BJ) against r²SCAN+rVV10": {"on_each_member's_sign": {"agree": 2, "disagree": 0}, "on_each_pair's_order": {"agree": 0, "disagree": 0, "too_close_to_tell": 1}, "mean_difference": -0.11, "mean_absolute_difference_as_percent_of_the_mean_size": 5.4, "mean_absolute_difference_in_changes_between_members_as_percent_of_their_mean_size": null}, "rev-vdW-DF2 against r²SCAN+rVV10": {"on_each_member's_sign": {"agree": 2, "disagree": 0}, "on_each_pair's_order": {"agree": 0, "disagree": 0, "too_close_to_tell": 1}, "mean_difference": -0.06, "mean_absolute_difference_as_percent_of_the_mean_size": 3.0, "mean_absolute_difference_in_changes_between_members_as_percent_of_their_mean_size": null}, "ωB97M-V against r²SCAN+rVV10": {"on_each_member's_sign": {"agree": 2, "disagree": 0}, "on_each_pair's_order": {"agree": 0, "disagree": 0, "too_close_to_tell": 1}, "mean_difference": -0.05, "mean_absolute_difference_as_percent_of_the_mean_size": 2.5, "mean_absolute_difference_in_changes_between_members_as_percent_of_their_mean_size": null}, "RPBE against r²SCAN+rVV10": {"on_each_member's_sign": {"agree": 2, "disagree": 0}, "on_each_pair's_order": {"agree": 0, "disagree": 0, "too_close_to_tell": 1}, "mean_difference": 0.015, "mean_absolute_difference_as_percent_of_the_mean_size": 0.7, "mean_absolute_difference_in_changes_between_members_as_percent_of_their_mean_size": null}}}, {"quantity": "the energy for the atom to leave with its ligands, in eV", "methods_and_checks": ["A model of a step in thermal atomic layer etching. Materials and reagents are varied systematically, so this pair needn't be a known or workable etch. Each value is the energy of its equation's right side less the left, so a large positive one is a very unfavourable step. What isn't in square brackets is a gas. Each gas is the one written molecule, though some would condense or form dimers, as those of Al and Ga do strongly. Plane-wave PAW DFT, with no zero-point terms. Learned potentials proposed the structures, r²SCAN+rVV10 converged them, and any other method is a single point on those. RPBE has no dispersion term, so can put a state that dispersion binds, as it does a large adsorbed molecule, far too high. This sort missed our check against the temperatures at which chlorosilanes and TiCl₄ begin to etch fluoride powders, which tests only an order. Over 17 cases, the energy of an atom's whole removal from one flat face in r²SCAN+rVV10 put 28 of 38 like pairs (74%) in the measured order, where the mark was 75% and chance gives 50%. Those cases rest on seven slabs, and no other ligand or sort of surface was tested. With two or more ligands on the atom, one search alone can miss a far lower form. "], "members": [{"member": "1", "note": "[Sr with 1 NH₂] → [vacancy] + SrF(NH₂).", "r²SCAN+rVV10": 6.44, "HSE06-D3(BJ)": 6.34, "rev-vdW-DF2": 5.88, "RPBE": 4.65, "ωB97M-V": 6.54}, {"member": "2", "note": "[Sr with 2 NH₂] → [vacancy] + Sr(NH₂)₂.", "r²SCAN+rVV10": 6.12, "HSE06-D3(BJ)": 6.07, "rev-vdW-DF2": 5.58, "RPBE": 4.27, "ωB97M-V": 6.23}], "agreement": {"margin": 0.03, "all methods but RPBE": {"on_each_member's_sign": {"agree": 2, "disagree": 0}, "on_each_pair's_order": {"agree": 1, "disagree": 0}}, "all methods": {"on_each_member's_sign": {"agree": 2, "disagree": 0}, "on_each_pair's_order": {"agree": 1, "disagree": 0}}, "HSE06-D3(BJ) against r²SCAN+rVV10": {"on_each_member's_sign": {"agree": 2, "disagree": 0}, "on_each_pair's_order": {"agree": 1, "disagree": 0}, "mean_difference": -0.075, "mean_absolute_difference_as_percent_of_the_mean_size": 1.2, "mean_absolute_difference_in_changes_between_members_as_percent_of_their_mean_size": 15.6}, "rev-vdW-DF2 against r²SCAN+rVV10": {"on_each_member's_sign": {"agree": 2, "disagree": 0}, "on_each_pair's_order": {"agree": 1, "disagree": 0}, "mean_difference": -0.55, "mean_absolute_difference_as_percent_of_the_mean_size": 8.8, "mean_absolute_difference_in_changes_between_members_as_percent_of_their_mean_size": 6.3}, "ωB97M-V against r²SCAN+rVV10": {"on_each_member's_sign": {"agree": 2, "disagree": 0}, "on_each_pair's_order": {"agree": 1, "disagree": 0}, "mean_difference": 0.105, "mean_absolute_difference_as_percent_of_the_mean_size": 1.7, "mean_absolute_difference_in_changes_between_members_as_percent_of_their_mean_size": 3.1}, "RPBE against r²SCAN+rVV10": {"on_each_member's_sign": {"agree": 2, "disagree": 0}, "on_each_pair's_order": {"agree": 1, "disagree": 0}, "mean_difference": -1.82, "mean_absolute_difference_as_percent_of_the_mean_size": 29.0, "mean_absolute_difference_in_changes_between_members_as_percent_of_their_mean_size": 18.8}}}, {"quantity": "the energy of the whole removal from this site, in eV", "methods_and_checks": ["A model of a step in thermal atomic layer etching. Materials and reagents are varied systematically, so this pair needn't be a known or workable etch. Each value is the energy of its equation's right side less the left, so a large positive one is a very unfavourable step. What isn't in square brackets is a gas. Each gas is the one written molecule, though some would condense or form dimers, as those of Al and Ga do strongly. Plane-wave PAW DFT, with no zero-point terms. Learned potentials proposed the structures, r²SCAN+rVV10 converged them, and any other method is a single point on those. RPBE has no dispersion term, so can put a state that dispersion binds, as it does a large adsorbed molecule, far too high. This sort missed our check against the temperatures at which chlorosilanes and TiCl₄ begin to etch fluoride powders, which tests only an order. Over 17 cases, the energy of an atom's whole removal from one flat face in r²SCAN+rVV10 put 28 of 38 like pairs (74%) in the measured order, where the mark was 75% and chance gives 50%. Those cases rest on seven slabs, and no other ligand or sort of surface was tested. With two or more ligands on the atom, one search alone can miss a far lower form. "], "members": [{"member": "1", "note": "[surface] + NH₃ → [vacancy] + SrF(NH₂) + HF.", "r²SCAN+rVV10": 8.48, "HSE06-D3(BJ)": 8.27, "rev-vdW-DF2": 7.86, "RPBE": 6.69, "ωB97M-V": 8.52}, {"member": "2", "note": "[surface] + 2 NH₃ → [vacancy] + Sr(NH₂)₂ + 2 HF.", "r²SCAN+rVV10": 10.18, "HSE06-D3(BJ)": 9.92, "rev-vdW-DF2": 9.53, "RPBE": 8.37, "ωB97M-V": 10.19}], "agreement": {"margin": 0.03, "all methods but RPBE": {"on_each_member's_sign": {"agree": 2, "disagree": 0}, "on_each_pair's_order": {"agree": 1, "disagree": 0}}, "all methods": {"on_each_member's_sign": {"agree": 2, "disagree": 0}, "on_each_pair's_order": {"agree": 1, "disagree": 0}}, "HSE06-D3(BJ) against r²SCAN+rVV10": {"on_each_member's_sign": {"agree": 2, "disagree": 0}, "on_each_pair's_order": {"agree": 1, "disagree": 0}, "mean_difference": -0.235, "mean_absolute_difference_as_percent_of_the_mean_size": 2.5, "mean_absolute_difference_in_changes_between_members_as_percent_of_their_mean_size": 2.9}, "rev-vdW-DF2 against r²SCAN+rVV10": {"on_each_member's_sign": {"agree": 2, "disagree": 0}, "on_each_pair's_order": {"agree": 1, "disagree": 0}, "mean_difference": -0.635, "mean_absolute_difference_as_percent_of_the_mean_size": 6.8, "mean_absolute_difference_in_changes_between_members_as_percent_of_their_mean_size": 1.8}, "ωB97M-V against r²SCAN+rVV10": {"on_each_member's_sign": {"agree": 2, "disagree": 0}, "on_each_pair's_order": {"agree": 1, "disagree": 0}, "mean_difference": 0.025, "mean_absolute_difference_as_percent_of_the_mean_size": 0.3, "mean_absolute_difference_in_changes_between_members_as_percent_of_their_mean_size": 1.8}, "RPBE against r²SCAN+rVV10": {"on_each_member's_sign": {"agree": 2, "disagree": 0}, "on_each_pair's_order": {"agree": 1, "disagree": 0}, "mean_difference": -1.8, "mean_absolute_difference_as_percent_of_the_mean_size": 19.3, "mean_absolute_difference_in_changes_between_members_as_percent_of_their_mean_size": 1.2}}}, {"quantity": "the energy of the whole removal from the bulk crystal, in eV", "methods_and_checks": ["A model of a step in thermal atomic layer etching. Materials and reagents are varied systematically, so this pair needn't be a known or workable etch. Each value is the energy of its equation's right side less the left, so a large positive one is a very unfavourable step. What isn't in square brackets is a gas. Each gas is the one written molecule, though some would condense or form dimers, as those of Al and Ga do strongly. Plane-wave PAW DFT, with no zero-point terms. Learned potentials proposed the structures, r²SCAN+rVV10 converged them, and any other method is a single point on those. RPBE has no dispersion term, so can put a state that dispersion binds, as it does a large adsorbed molecule, far too high. This sort missed our check against the temperatures at which chlorosilanes and TiCl₄ begin to etch fluoride powders, which tests only an order. Over 17 cases, the energy of an atom's whole removal from one flat face in r²SCAN+rVV10 put 28 of 38 like pairs (74%) in the measured order, where the mark was 75% and chance gives 50%. Those cases rest on seven slabs, and no other ligand or sort of surface was tested. With two or more ligands on the atom, one search alone can miss a far lower form. "], "members": [{"member": "1", "note": "[Sr's share of the crystal] + NH₃ → SrF(NH₂) + HF.", "r²SCAN+rVV10": 6.32, "HSE06-D3(BJ)": 6.2, "rev-vdW-DF2": 5.84, "RPBE": 4.93, "ωB97M-V": 6.28}, {"member": "2", "note": "[Sr's share of the crystal] + 2 NH₃ → Sr(NH₂)₂ + 2 HF.", "r²SCAN+rVV10": 8.02, "HSE06-D3(BJ)": 7.85, "rev-vdW-DF2": 7.51, "RPBE": 6.61, "ωB97M-V": 7.95}], "agreement": {"margin": 0.03, "all methods but RPBE": {"on_each_member's_sign": {"agree": 2, "disagree": 0}, "on_each_pair's_order": {"agree": 1, "disagree": 0}}, "all methods": {"on_each_member's_sign": {"agree": 2, "disagree": 0}, "on_each_pair's_order": {"agree": 1, "disagree": 0}}, "HSE06-D3(BJ) against r²SCAN+rVV10": {"on_each_member's_sign": {"agree": 2, "disagree": 0}, "on_each_pair's_order": {"agree": 1, "disagree": 0}, "mean_difference": -0.145, "mean_absolute_difference_as_percent_of_the_mean_size": 2.0, "mean_absolute_difference_in_changes_between_members_as_percent_of_their_mean_size": 2.9}, "rev-vdW-DF2 against r²SCAN+rVV10": {"on_each_member's_sign": {"agree": 2, "disagree": 0}, "on_each_pair's_order": {"agree": 1, "disagree": 0}, "mean_difference": -0.495, "mean_absolute_difference_as_percent_of_the_mean_size": 6.9, "mean_absolute_difference_in_changes_between_members_as_percent_of_their_mean_size": 1.8}, "ωB97M-V against r²SCAN+rVV10": {"on_each_member's_sign": {"agree": 2, "disagree": 0}, "on_each_pair's_order": {"agree": 1, "disagree": 0}, "mean_difference": -0.055, "mean_absolute_difference_as_percent_of_the_mean_size": 0.8, "mean_absolute_difference_in_changes_between_members_as_percent_of_their_mean_size": 1.8}, "RPBE against r²SCAN+rVV10": {"on_each_member's_sign": {"agree": 2, "disagree": 0}, "on_each_pair's_order": {"agree": 1, "disagree": 0}, "mean_difference": -1.4, "mean_absolute_difference_as_percent_of_the_mean_size": 19.5, "mean_absolute_difference_in_changes_between_members_as_percent_of_their_mean_size": 1.2}}}]}